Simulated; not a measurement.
{"formula": "KSb3O4Cl2", "space_group": "Amm2", "property": "refractive index and optical absorption", "method": {"name": "r²SCAN by independent particles, moved to HSE06's gap, without excitons, local fields, phonons or spin–orbit coupling", "program": "dft", "known_error": "In our tests on 54 crystals with direct gaps over 1.2 eV, it missed the refractive index measured below the gap by 3% on average, while Abbe numbers were about a quarter too high, and absorption near the edge was often only half the measured."}, "notes": ["If p, d or f levels of Sb form a band edge, spin–orbit coupling mixes them, which can brighten a weak or forbidden transition, though not one that parity forbids, and can shrink the spread between polarisations.", "The onsets share the error of HSE06's gap. In our tests on 31 oxides and halides of Zn, Cd, Ga, In, Ge, Sn or Sb, HSE06's gap was nearly always narrower than the measured one, by 0.55 eV on average.", "The remaining notes are on the crystal's structure and ground state.", "The gap in r²SCAN is typically 20 to 30% too narrow, by our tests."], "values": {"refractive_index_at_long_wavelengths": 2.16, "electronic_permittivity": 4.66, "refractive_index_at_589_nm": 2.25, "refractive_index_at_589_nm_by_polarisation": {"along a": 2.3, "along b": 2.3, "along c": 2.13}, "birefringence_at_long_wavelengths": 0.155, "birefringence_at_589_nm": 0.17, "abbe_number": 17, "onset_of_direct_absorption_at_1_per_μm_eV": 3.28, "onset_above_band_gap_eV": 0.3, "onset_of_direct_absorption_at_10_per_μm_eV": 4.28, "direct_absorption_at_589_nm_per_μm": 0, "efficiency_of_an_ideal_solar_cell_0.5_μm_thick_by_direct_absorption_percent": 2.1}, "structure": {"cell": {"a": 5.388, "b": 5.381, "c": 12.714}, "sites": [["K", "2a", 0, 0, 0], ["Sb", "2a", 0, 0, 0.2733], ["Sb", "2b", 0.5, 0, 0.4358], ["Sb", "2b", 0.5, 0, 0.7694], ["O", "8f", 0.2624, 0.2372, 0.3525], ["Cl", "2a", 0, 0, 0.6306], ["Cl", "2b", 0.5, 0, 0.1146]], "relaxed_in": "r²SCAN", "starting_structure": "a calculated one, made by putting other elements into a structure from the Materials Project or the Crystallography Open Database and relaxing it with the learned potential PET-OMat"}, "ground_state": {"method": "r²SCAN", "program": "dft", "energy_above_hull_meV_per_atom": 44, "magnetic_order": "none"}, "notes_on_the_results": {"notes": ["Every transition is moved up by 0.54 eV, which makes the least direct gap 3.23 eV, as in HSE06. The band gap in HSE06 is 2.98 eV, and without phonons nothing is absorbed between the two.", "The transition across r²SCAN's least direct gap, at Γ, is weak: its Kane energy 2|p|²/m is 0.65 eV, as a mean over polarisations (0.00 along a, 0.00 along b and 2.0 along c). The first transition at that point whose mean Kane energy is 1 eV or more lies 1.09 eV higher.", "Some polarisation reaches 1 per μm at 3.23 eV, and at 3.50 eV all of them do, a spread of 0.27 eV. By axis, it is first reached at 3.50 eV along a, 3.41 eV along b and 3.23 eV along c.", "Up to 10 eV, the mean ε₂, smoothed by 0.1 eV, has a peak of 7.3 at 6.7 eV.", "Sunlight (AM1.5G) offers 2.0 mA/cm² above the band gap of 2.98 eV, of which a film 500 nm thick on a mirror, with no reflection at its front, absorbs 0.8 by direct transitions. With only the radiative loss of a perfect absorber with that gap, a film's efficiency would be 2.1%."]}, "run_times": {"this_property": ["HSE06 single point with band energies (10 atoms, 75 k-points, bands at 7 k-points): 20 s on 16 vCPUs (Intel Xeon).", "r²SCAN single point with independent-particle optics (10 atoms, 120 k-points, 60-point k-mesh for the optics, 83 bands, k·p interpolation between the k-points): 34 s on 4 vCPUs (Intel Xeon).", "r²SCAN single point with independent-particle optics (10 atoms, 120 k-points, 1 k-point for the optics, 19 empty bands): 16 s on 4 vCPUs (Intel Xeon).", "Together these used 8.7 vCPU-minutes."]}}